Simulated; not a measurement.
{"formula": "Zn2WO4", "space_group": "C2/c", "property": "large polarons", "method": {"name": "r²SCAN+U (U = 3 eV on W), by Fröhlich's model and Feynman's solution of it, from the band masses, the Born charges and the vibrations at Γ", "program": "dft", "known_error": "In our tests on six simple semiconductors and halides, the electrons' coupling lay within 20% of the value that follows from measurements in five (listed by Devreese, arXiv:cond-mat/0004497) and was half of it in CuCl (whose measured phonon we took from memory), and holes, edges of d or f bands and compounds of Pb, Bi or Po weren't tested."}, "notes": ["Spin–orbit coupling is left out. Where an edge is made of the levels of W, other than s levels, it can change that carrier's mass severalfold, and the other values change with the mass.", "Masses are in electron masses, at the polar phonons' energy from each band edge, and α is the Fröhlich coupling. The model leaves out short-range forces, which can trap a carrier whatever its α.", "Here k is in the reciprocal vectors of the cell that is given.", "The remaining notes are on the crystal's structure and ground state.", "In our tests on oxides, the gap in r²SCAN with a U missed measured ones by 0.5 eV on average, and was about as often too wide as too narrow."], "caution": "Some of these results are doubtful; see the notes after them.", "values": {"electron_frohlich_coupling": 1.82, "electron_polaron_binding_meV": 87, "electron_polaron_mass_m_e": 1.2, "hole_frohlich_coupling": 1.43, "hole_polaron_binding_meV": 68, "hole_polaron_mass_m_e": 0.72, "mean_longitudinal_polar_phonon_meV": 47}, "structure": {"cell": {"a": 7.931, "b": 10.896, "c": 4.792, "beta": 115.26}, "sites": [["Zn", "8f", 0.1431, 0.1197, 0.4663], ["W", "4e", 0, 0.6028, 0.25], ["O", "8f", 0.1516, 0.4501, 0.1587], ["O", "8f", 0.1515, 0.2948, 0.6766]], "relaxed_in": "r²SCAN+U (U = 3 eV on W)", "starting_structure": "a calculated one from the Open Quantum Materials Database"}, "ground_state": {"method": "r²SCAN+U", "program": "dft", "energy_above_hull_meV_per_atom": 133, "magnetic_order": "none"}, "notes_on_the_results": {"notes": ["ε∞ is 6.33 and ε₀ is 19.6, and 1/ε∞ − 1/ε₀, as a mean over directions, is 0.104. The longitudinal polar modes that screen most lie between 16 and 103 meV. One mean stands for them only roughly.", "Electrons, at a point near k = (0.52, 0.03, −0.35): the conductivity mass is 0.80, and α uses ⟨√m⟩² = 0.92. Summed over the polar modes, α is 1.82, and with a mean phonon of 47 meV the length √(ħ/2mω) is 9.4 Å. The polaron is bound by 86.9 meV, and its mass is 1.2. With the band's anisotropy, the coupling is taken to add to the polaron's mass as α = 2.14 would in a round band. By direction and band, the masses run from about 0.39 to 1.8 or more, so one mass stands for them only roughly. Another valley at a point near k = (0.47, 0.52, −0.08), 0.12 eV further from the gap, is left out.", "Holes, at a point near k = (0.42, 0.01, −0.31): the conductivity mass is 0.54, and α uses ⟨√m⟩² = 0.58. Summed over the polar modes, α is 1.43, and with a mean phonon of 47 meV the length √(ħ/2mω) is 11.9 Å. The polaron is bound by 68.3 meV, and its mass is 0.72.", "With so narrow a calculated gap, ε∞ and a light band's mass can be far off, and the polarons' values with them.", "The remaining notes are on the crystal's structure and ground state.", "The lowest calculated mixture of competing phases rests on the fitted energy of W, with which that metal's compounds are usually off by 0.1 eV for each of its atoms, and seldom by over 0.3. Alloys and other metal-rich compounds of W are left out in r²SCAN+U, and one of them might lower the mixture."]}, "run_times": {"this_property": ["r²SCAN+U DFPT Γ-point phonons, permittivity and Born charges with their ground state (14 atoms, 80 k-points, 640-point k-mesh for the field's response in a reduced basis): 9.3 min on 16 vCPUs (AMD EPYC).", "r²SCAN+U single point with band energies, 4 runs (14 atoms, 200 k-points): from 7 s (bands at 17 k-points) to 27 s (bands at 393 k-points) on 16 vCPUs (AMD EPYC), summing to 64 s.", "r²SCAN+U single point with band energies, 2 runs (14 atoms, 200 k-points, bands at 1 k-point): 16 to 17 s each on 4 vCPUs (AMD EPYC).", "Together these used 2.8 vCPU-hours."]}}